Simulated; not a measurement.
{"formula": "LaFeIrSi2", "space_group": "I-4m2", "property": "relaxed structure and formation energy", "method": {"name": "r²SCAN", "program": "dft", "known_error": "On magnetic metals in our tests, it missed measured formation enthalpies by 0.08 eV per atom and volumes by 2% on average. Its competing phases and elements may have used any of our builds. Put on one zero, their energies agreed within 0.13 meV per atom in nine of ten, but about one magnetic run in fifty ended in another state."}, "notes": ["A learned potential took the relaxation's first steps, and DFT finished it. No distortion of lower symmetry was looked for, except any that an order of spins or orbitals brings, so the crystal may be unstable against one.", "The values with spin–orbit coupling rest on a further run, with no atom moved and the spins started along c. All the others leave it out.", "The hull is built from a list of measured and predicted phases of these elements, in the same method. Most of those were relaxed by a learned potential and then loosely by DFT, which in a few left the potential's cell as it was.", "In our tests the cohesive energies of 22 transition metals missed by 0.4 eV per atom on average, and a compound carries its elements' errors in proportion.", "The states at the Fermi level are averaged over about 0.1 eV.", "Our list of phases has no other structure of this formula, so none was compared.", "r²SCAN puts the magnetic metals Cr, Fe and Co too low in energy beside many of their compounds, so one that has been made can seem unstable, most of all where that element is among its competing phases. In our tests, the formation energies of CoSb, Co₂P, Zr₂Co, HfCo₂, FeGe, FeSi and Cr₃Si lay about 0.1 to 0.2 eV per atom above measured ones, but those of Pt's alloys with Cr or Fe (CrPt₃, FePt, FePt₃ and Fe₃Pt) lay about as far below.", "A non-collinear magnetic order, of which none was calculated, may be lower.", "r²SCAN can give a metal moments that are too large, or that the real one lacks, and can choose the wrong order."], "values": {"formation_energy_eV_per_atom": -0.799, "energy_above_hull_meV_per_atom": 31, "cohesive_energy_eV_per_atom": 5.81, "band_gap_eV": 0.0, "states_at_fermi_level_per_eV_per_atom": 0.59, "unenhanced_sommerfeld_coefficient_mJ_per_K2_per_mol_of_atoms": 1.4, "density_g_per_cm3": 8.53, "volume_Å3_per_atom": 17.25, "magnetic_order": "antiferromagnetic", "kind_of_order_is_decided_in_this_method": true, "net_moment_μB_per_formula_unit": 0.0, "formation_energy_with_spin_orbit_eV_per_atom": -0.795, "band_gap_with_spin_orbit_eV": 0.0, "states_at_fermi_level_with_spin_orbit_per_eV_per_atom": 0.6, "dimensions_of_bonding": 3, "is_polar": false, "nearest_neighbours_Å": {"Fe–Si": 2.37, "Ir–Si": 2.37, "La–Si": 3.21}, "neighbours": {"La": "8 Si at 3.21 Å, 4 Fe at 3.28 Å and 4 Ir at 3.28 Å [2 more Si at 3.75 Å]", "Fe": "4 Si at 2.37 Å, 4 Ir at 2.90 Å and 4 La at 3.28 Å", "Ir": "4 Si at 2.37 Å, 4 Fe at 2.90 Å and 4 La at 3.28 Å", "Si": "2 Fe at 2.37 Å, 2 Ir at 2.37 Å, 1 Si at 2.73 Å and 4 La at 3.21 Å [1 more La at 3.75 Å]"}, "lowest_mixture_of_other_formulas": [{"formula": "La2IrSi3", "space_group": "P6/mmm", "share_of_atoms": 0.4, "formation_energy_eV_per_atom": -0.992, "structure_is_by_analogy": true}, {"formula": "LaIr2Si2", "space_group": "I4/mmm", "share_of_atoms": 0.333, "formation_energy_eV_per_atom": -1.125, "structure_is_from": "the Materials Project"}, {"formula": "Fe3Si", "space_group": "Pm-3n", "share_of_atoms": 0.267, "formation_energy_eV_per_atom": -0.217, "structure_is_from": "our own calculations"}], "energy_above_that_mixture_meV_per_atom": 31}, "structure": {"cell": {"a": 4.107, "c": 10.226}, "sites": [["La", "2a", 0, 0, 0], ["Fe", "2c", 0, 0.5, 0.25], ["Ir", "2d", 0, 0.5, 0.75], ["Si", "4e", 0, 0, 0.3664]], "relaxed_in": "r²SCAN", "before_relaxation": {"source": "a calculated one, made by putting other elements into a structure from the Materials Project or the Crystallography Open Database and relaxing it with the learned potential PET-OMat", "space_group": "I-4m2", "cell": {"a": 4.114, "c": 10.122}, "sites": [["La", "2a", 0, 0, 0], ["Fe", "2c", 0, 0.5, 0.25], ["Ir", "2d", 0, 0.5, 0.75], ["Si", "4e", 0, 0, 0.3657]]}}, "notes_on_the_results": {"notes": ["The formation energy is relative to double hcp La, ferromagnetic bcc Fe, fcc Ir and diamond Si.", "The Fe₃Si in the mixture lies 15 meV per atom below a measured form, which is in space group Fm-3m (COD 9015475).", "The relaxed crystal is itself among the listed phases, one from OQMD."]}, "run_times": {"relaxation_and_ground_state": ["The learned potential PET-OMat, first guess at the structure, which DFT may not use (5 atoms): 7 s on 4 vCPUs (AMD EPYC).", "r²SCAN single point, 18 runs: from 6 s (5 atoms, 400 k-points, light settings) to 34 s (5 atoms, 972 k-points, spin-polarised) on 4 vCPUs (AMD EPYC), summing to 5.0 min.", "r²SCAN single point, 4 runs (10 atoms, spin-polarised): from 20 s (288 k-points, light settings) to 31 s (576 k-points) on 16 vCPUs (AMD EPYC), summing to 93 s.", "r²SCAN relaxation, 4 runs (5 atoms): from 21 s (972 k-points, 6 steps) to 32 s (512 k-points, spin-polarised, 7 steps) on 4 vCPUs (AMD EPYC), summing to 1.9 min.", "r²SCAN relaxation, 4 runs (spin-polarised): from 15 s (5 atoms, 512 k-points, 6 steps) to 36 s (10 atoms, 240 k-points, 6 steps) on 16 vCPUs (AMD EPYC), summing to 93 s.", "r²SCAN single point with band energies (10 atoms, 576 k-points, bands at 369 k-points, spin-polarised): 58 s on 16 vCPUs (AMD EPYC).", "r²SCAN single point with density of states (10 atoms, 144 k-points, 1,152-point k-mesh for the density of states, spin-polarised): 26 s on 16 vCPUs (AMD EPYC).", "r²SCAN+SOC single point with density of states (10 atoms, 144 k-points, 1,152-point k-mesh for the density of states): 80 s on 16 vCPUs (AMD EPYC).", "Together these used 2.0 vCPU-hours."]}}